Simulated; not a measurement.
{"formula": "Mg2TiPd3", "space_group": "Cmmm", "property": "plasma frequency and Fermi velocity", "method": {"name": "r²SCAN", "program": "The DFT code and BoltzTraP2 26.3.1", "known_error": "In our tests on 28 metals, its plasma frequencies missed the measured ones by 13% in the median and were mostly too high, most of all in the magnets Fe and FeSn, at 1.7 and 2.6 times the measured."}, "notes": ["BoltzTraP2 interpolated the bands from 1222 irreducible k-points. The sums over the Fermi surface are at 300 K, without spin–orbit coupling. The plasma frequency is Drude's, unscreened. All electrons are taken to have one mean free path λ, which isn't calculated. Correlations that make electrons heavier are left out."], "structure": {"cell": {"a": 4.49, "b": 13.504, "c": 6.268}, "sites": [["Mg", "2a", 0, 0, 0], ["Mg", "2d", 0, 0, 0.5], ["Mg", "4i", 0, 0.3327, 0], ["Ti", "4j", 0, 0.3371, 0.5], ["Pd", "4l", 0, 0.5, 0.2538], ["Pd", "8n", 0, 0.1724, 0.2639]], "relaxed_in": "r²SCAN", "starting_structure": "a calculated one from the Alexandria database"}, "values": {"plasma_frequency_eV": 4.5, "rms_fermi_velocity_1e5_m_per_s": 4.44, "resistivity_times_mean_free_path_1e-16_ohm_m2": 11.4, "lowest_plasma_frequency_eV": 4.24, "highest_plasma_frequency_eV": 4.63, "resistivity_times_mean_free_path_along_best_axis_1e-16_ohm_m2": 10.6, "resistivity_times_mean_free_path_along_worst_axis_1e-16_ohm_m2": 13.1}, "ground_state": {"method": "r²SCAN", "program": "dft", "energy_above_hull_meV_per_atom": 7, "magnetic_order": "none"}, "notes_on_the_results": {"notes": ["The plasma frequency is 4.63 eV along a, 4.63 along c and 4.24 along b, with a root mean square of 4.50. On their own k-mesh, these sums have 0.62 states per eV and atom at the Fermi level.", "The resistivity times λ is 10.6 × 10⁻¹⁶ Ω m² along c, 10.9 along a and 13.1 along b, with a harmonic mean of 11.4."]}, "run_times": {"this_property": ["r²SCAN single point with band energies, 8 runs (12 atoms, 216 k-points): from 10 s (bands at 320 k-points) to 28 s (bands at 611 k-points) on 16 vCPUs, summing to 2.2 min.", "BoltzTraP2, band interpolation and Boltzmann transport, 4 runs (12 atoms, 7 bands): from 4 s (83 irreducible k-points) to 9 s (1,222 irreducible k-points) on 4 vCPUs (Intel Xeon), summing to 22 s.", "Together these used 37 vCPU-minutes."]}}